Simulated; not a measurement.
{"fragment": "(CH3)3CNH2", "formula": "C4H11N", "covered_by": "PhMe*, 2 in the cell, or 1.1 a nm²", "abbreviations": {"PhMe": "toluene, C7H8"}, "face": "Mo(110)", "about": "Part of a network of reactions for the thermal atomic layer deposition of Mo on itself. The slab was cut from the crystal at rev-vdW-DF2's lattice (a = 3.149 Å), and is 6.7 Å thick, with its lowest 50% of atoms held. In rev-vdW-DF2's tests of this slab with Cl, CO and an adatom, a finer k-mesh than the energies' moved an energy of adsorption by up to 0.03 eV (1.5%), a wider cell (where the site was the same) by 0.02 eV (0.8%), and more held layers by 0.02 eV (0.9%), where the percentages are of those energies' mean size. ", "method": "Plane-wave PAW DFT in our DFT code. rev-vdW-DF2 made the structures and vibrations, from starts that learned potentials proposed, and r²SCAN+rVV10, optB88-vdW and RPBE are single points on those structures. optB88-vdW is close kin to rev-vdW-DF2, so their agreement shows little. RPBE has no dispersion, so it binds large fragments too weakly, to the slab and to each other. A star marks what is adsorbed. Energies are electronic, with no zero-point energy unless they say so. PET-MAD ran with D3 dispersion. The slab is Mo100, with its lowest 50 atoms held, in a cell of 1.75 nm² by 25 Å, with a dipole correction. Its k-mesh is 2×2 shifted for structures and 3×3 for energies, which are extrapolated from a Gaussian smearing of 0.2 eV. Each energy had a search for lower electronic states. rev-vdW-DF2's also tested for a magnet, and the other methods have spin only where it found one. In a bond or a structure the slab's atoms are marked (s) and the layer's (l), and z is from the slab's highest atom under the layer alone. Atoms count as bonded within 1.22 times the sum of their covalent radii plus 0.1 Å, and hollows of different stacking aren't told apart. Wavenumbers are with the slab held still, so by the reduced mass the stretch of a bond to one of its atoms is too low, by up to about half where that atom is much the lighter. The layer is held still too, so the stretch of a heavy atom's bond to one of its light atoms can be several times too low. The layer's copies are spectators, and whatever the equation names is added to them. Every structure has that same count, which stay whole on the slab but are arranged anew, and its energy is taken against the layer alone, as its own search arranged it, which needn't be the lowest way. What is added can squeeze the spectators into the rest of a small cell, which can cost more than on a wide face at this coverage. Only a metal atom that is added, bare or in a complex, may bond to spectators, and not if one of its ligands is their like. Any other bond to one counts as another species, and so as another step. Whether such a layer would form, or last at a process's temperature, isn't tested here.", "the_layer_alone_in_rev-vdW-DF2": {"copies_by_their_bonds": {"C to 1 Mo (×3); C to 2 Mo (×2); C to 3 Mo": 2}}, "known_errors": ["Against 9 binding energies of H, O and small molecules on Ru, Rh and Ir, derived from measurements, the mean absolute error was 0.33 eV (29% of the mean size) in rev-vdW-DF2, 0.49 (43%) in r²SCAN+rVV10, 0.33 (29%) in optB88-vdW and 0.29 (25%) in RPBE. In rev-vdW-DF2, all of them were too strong. RPBE's error is mostly that of NH₃ and two alkanes, which it binds too weakly or not at all. In rev-vdW-DF2, 7 differences between them of over 0.2 eV (0.61 on average) were 25% off, and 100% had the right sign. So rev-vdW-DF2 missed our pass mark (0.2 eV and 25%, with differences under 50% off and 85% right in sign). Trends between faces are barely tested. No measured case had a halogen, a precursor or a large ligand, or was on Mo or a compound.", "That check is of clean faces. Among spectators only two values were checked, water's binding among O on Ru and CO's barrier to burning among O on Rh (with 0.44 of a layer, against the measured 0.5), and the mean absolute error was 0.18 eV (20% of the mean size) in rev-vdW-DF2, 0.33 (37%) in r²SCAN+rVV10, 0.18 (21%) in optB88-vdW and 0.27 (30%) in RPBE. These are too few for a pass.", "A lower arrangement may exist. A fragment that is no step's reactant has seldom had such a start.", "Of 161 random states and tops on covered faces, a search twice as long from another seed found one lower by over 0.1 eV for 29 (18%), by 1.12 eV at most, and only a higher one for 25. It found one for 1 of the 2 that had none.", "In 14 random cases with no spin in the narrower cells, VASP's r²SCAN+rVV10 gave the saddles' heights over their two ends within 0.008 eV of this program's on average (1.0% of their mean size), and 0.04 eV at worst."], "search": "The learned potential PET-MAD relaxed 73 starts, and then 32 changes to the lowest. Another learned potential relaxed the lowest again. DFT relaxed 4 of the proposed structures.", "reaction": "(CH3)3CNH2(g) → (CH3)3CNH2*", "its_energy_eV": {"covered": {"rev-vdW-DF2": -1.2, "r²SCAN+rVV10": -1.3, "optB88-vdW": -1.3, "RPBE": -0.16, "range": "1.14 eV, 115% of their mean size (0.10 eV without RPBE)", "signs": "agree"}, "clean": {"rev-vdW-DF2": -1.34, "r²SCAN+rVV10": -1.49, "optB88-vdW": -1.4, "RPBE": -0.36}}, "rise_from_the_clean_face_eV": {"rev-vdW-DF2": 0.14, "r²SCAN+rVV10": 0.19, "optB88-vdW": 0.1, "RPBE": 0.2, "range": "0.10 eV, 63% of their mean size (0.09 eV without RPBE)", "signs": "agree"}, "in_rev-vdW-DF2": {"bonded": "N to 1 Mo", "bonded_on_the_clean_face": "N to 1 Mo", "bonds_to_the_slab_Å": {"N14–Mo(s)": [2.33]}, "own_bonds_Å": {"C1–C5": 1.53, "C5–C6": 1.53, "C5–C10": 1.53, "C5–N14": 1.51}, "bader_charge_e": -0.02, "bader_charges_e": {"C1": 0.01, "C5": 0.32, "C6": 0.0, "C10": 0.02, "N14": -1.02}, "work_function_eV": {"the_layer_alone": 3.99, "with_it": 3.54}, "wavenumbers_cm-1": "43 50 59 103 126 176 234 280 288 323 355 396 426 496 533 729 859 905 915 931 980 985 1055 1093 1175 1232 1292 1341 1348 1373 1413 1417 1422 1434 1451 1453 1549 2856 2891 2929 2962 2965 2994 3002 3003 3012 3243 3320", "to_the_nearest_spectators_Å": ["H3–H(l) 2.39", "H4–H(l) 2.50"], "structure_Å": "C1 0.00 0.00 3.55; H2 0.72 0.19 4.36; H3 -0.47 -0.98 3.72; H4 0.55 -0.06 2.59; C5 -1.05 1.11 3.50; C6 -0.39 2.47 3.31; H7 -1.13 3.27 3.18; H8 0.27 2.47 2.42; H9 0.24 2.71 4.19; C10 -1.89 1.10 4.78; H11 -2.65 1.90 4.75; H12 -1.25 1.27 5.66; H13 -2.40 0.14 4.91; N14 -1.97 0.84 2.34; H15 -2.74 1.53 2.37; H16 -2.43 -0.07 2.49; Mo(s) -1.67 0.74 0.02; H(l) -1.03 -2.91 2.43; H(l) 2.92 0.73 2.60"}, "notes": ["Some of the clean face's values are from a cell of another width."], "run_times": ["a search for a fragment's layers with the learned potential PET-MAD (175 atoms): 1,630 s on 16 vCPUs (AMD EPYC).", "anneals by molecular dynamics, and relaxations with a learned potential, and not DFT (130 atoms): 56 s on one shared H100.", "relaxations with a learned potential, and not DFT, 2 runs (130 to 146 atoms): 2 s each on one shared H100.", "rev-vdW-DF2 relaxation of a slab in our DFT code, 8 runs (130 to 146 atoms): 280 to 1,552 s each on 16 vCPUs (AMD EPYC, Intel Xeon).", "rev-vdW-DF2 single point on a slab in our DFT code, with a search for lower electronic states, 3 runs (130 to 146 atoms): 67 to 1,982 s each on 16 vCPUs (AMD EPYC, Intel Xeon).", "a search for a fragment's poses with the learned potential PET-MAD (116 atoms): 726 s on 16 vCPUs (AMD EPYC).", "a search for a fragment's poses among spectators with the learned potential PET-MAD (146 atoms): 708 s on 16 vCPUs (Intel Xeon).", "r²SCAN+rVV10 single point on a slab in our DFT code, with a search for lower electronic states, 2 runs (130 to 146 atoms): 359 to 367 s each on 16 vCPUs (AMD EPYC).", "optB88-vdW single point on a slab in our DFT code, with a search for lower electronic states, 2 runs (130 to 146 atoms): 108 to 186 s each on 16 vCPUs (AMD EPYC).", "RPBE single point on a slab in our DFT code, with a search for lower electronic states, 2 runs (130 to 146 atoms): 120 to 159 s each on 16 vCPUs (AMD EPYC, Intel Xeon).", "rev-vdW-DF2 force constants of an adsorbate by finite differences in our DFT code, 3 runs (146 atoms): 1,478 to 1,842 s each on 16 vCPUs (AMD EPYC, Intel Xeon)."]}